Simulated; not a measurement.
{"guest": "Ga", "face": "Al₃Ta(110)", "about": "Ga in place of Ta, from the face inwards. That bears on whether it gathers at the face of a growing film of Al3Ta, or is buried in it. The face was cut from the crystal with a = 3.85, c = 8.55 Å, with Al outermost.", "method": "Plane-wave PAW DFT in VASP 6.6.1, with its usual datasets at 450 eV. rev-vdW-DF2 made the structures, from the proposals of the learned potential PET-MAD. RPBE, BEEF-vdW and r²SCAN+rVV10 are single points on those, with all lengths scaled to each one's own lattice. The face is an ideal one, in a small cell with no other defect, and energies are electronic unless they say otherwise. The slab is Al42Ta12, 10.8 Å thick with its lowest 18 atoms held, in a cell of 0.70 nm² by 24.4 Å. Its k-mesh is 3×3 for structures and 4×4 shifted for energies, which are extrapolated from a Gaussian smearing of 0.2 eV, and have a dipole correction. The slab's runs have no spin, and each state was tested for a magnet from one start in rev-vdW-DF2. Against rev-vdW-DF2's, lengths are +0.9% in RPBE, +0.2% in BEEF-vdW, -0.5% in r²SCAN+rVV10. The guest is counted from GaH3 less 3/2 H2, in the gas, and the atom that it replaces from solid Ta, which needn't be in equilibrium with this compound.", "search": "One Ta atom was replaced in each of 2 of its planes. At each site, PET-MAD relaxed 32 starts up to 1.5 Å off the site, and DFT the lowest one or two that stayed within 2.4 Å of it and left the other atoms on theirs. Any structure in which whole planes of the film had slid was set aside, even if lower, since these values are for the unfaulted film. The guest may be lower between the atoms, on top of the face, or where a neighbour has filled the site, none of which is sought here, and nor is any barrier.", "known_errors": ["Our check against measurements, mostly quoted ones, had only lone atoms in pure metals, with no halogen and only two on a lattice site. It added the interstitials' zero-point energies. For the deepest H's energy against the enthalpy of solution in the bulk, in 14 cases (H), rev-vdW-DF2 was off by a mean 0.11 eV (24% of their mean size), and by 21% in the changes between them, which met our mark. The first figure is 42% in RPBE, 52% in BEEF-vdW and 23% in r²SCAN+rVV10. For the face's state against the deepest, beside the enthalpy of segregation, in 15 cases (C, S, Si and H), rev-vdW-DF2 was off by a mean 0.29 eV (23% of their mean size), and by 56% in the changes between them, which missed our mark. The first figure is 25% in RPBE, 25% in BEEF-vdW and 30% in r²SCAN+rVV10. Those on a lattice site were off by 0.70 eV (50%) and 0.75 eV (79%), against measurements that we had marked beforehand as weak.", "In random samples, the differences between a case's states and tops moved by a mean 0.01 eV (1% of their mean size) and at most 0.10 eV, in 174 cases, with two more k-points each way in rev-vdW-DF2. Lone atoms' formation energies then moved by a mean 0.01 eV (1% of their mean size) and at most 0.14 eV, in 171 cases. The Bader charges' grid wasn't tested.", "Our DFT code, a second code with its own datasets, differed on the energies between states and tops by a mean 0.02 eV (1% of their mean size) and at most 0.14 eV, in 122 cases, and in r²SCAN+rVV10 by a mean 0.02 eV (1% of their mean size) and at most 0.15 eV, in 122 cases. It didn't repeat the formation energies.", "On lattice sites, a larger slab moved those differences in rev-vdW-DF2 by a mean 0.11 eV (13% of their mean size) and at most 0.53 eV, in 18 cases, and the formation energies by a mean 0.09 eV (5% of their mean size) and at most 0.59 eV, in 20 cases.", "Between the atoms, a larger slab moved those differences in rev-vdW-DF2 by a mean 0.08 eV (4% of their mean size) and at most 0.37 eV, in 9 cases, and the formation energies by a mean 0.05 eV (4% of their mean size) and at most 0.20 eV, in 9 cases.", "With three times the starts, on the same potential, 1 of 119 states and 1 of 15 tops were new or over 0.05 eV lower."], "sites": [{"site_under_the_outermost_atoms_Å": 1.3, "the_guest_lies": "beside or over the vacancy, rather than in it", "formation_energy_eV": {"rev-vdW-DF2": -0.11, "RPBE": 0.28, "BEEF-vdW": 0.15, "r²SCAN+rVV10": 0.25, "range": "0.39 eV, 197% of their mean size", "signs": "differ"}, "energy_over_that_at_4.0_Å_eV": {"rev-vdW-DF2": -0.54, "RPBE": -0.49, "BEEF-vdW": -0.56, "r²SCAN+rVV10": -0.58, "range": "0.09 eV, 17% of their mean size", "signs": "agree"}, "in_rev-vdW-DF2": {"move_off_the_site_Å": 0.91, "height_over_the_clean_face's_outermost_atoms_Å": -0.35, "nearest_neighbours_Å": {"Al": [2.71, 2.71, 2.71, 2.71, 2.77, 2.77]}, "bader_charge_e": -0.73, "largest_move_of_a_film_atom_Å": 0.23, "it_and_its_neighbours_Å": "Ga 0.00 0.00 -0.35; Al -2.28 1.38 0.17; Al -2.28 -1.38 0.17; Al 2.28 1.38 0.18; Al 2.28 -1.38 0.18; Al 0.00 -2.66 -1.12; Al 0.00 2.66 -1.12"}}, {"site_under_the_outermost_atoms_Å": 4.0, "the_guest_lies": "beside or over the vacancy, rather than in it", "formation_energy_eV": {"rev-vdW-DF2": 0.43, "RPBE": 0.77, "BEEF-vdW": 0.72, "r²SCAN+rVV10": 0.83, "range": "0.40 eV, 58% of their mean size", "signs": "agree"}, "in_rev-vdW-DF2": {"move_off_the_site_Å": 0.9, "height_over_the_clean_face's_outermost_atoms_Å": -3.08, "nearest_neighbours_Å": {"Al": [2.67, 2.67, 2.67, 2.67, 2.67, 2.82, 2.82], "Ta": [3.23, 3.24]}, "bader_charge_e": -0.93, "largest_move_of_a_film_atom_Å": 0.64, "it_and_its_neighbours_Å": "Ga 0.00 0.00 -3.08; Al 2.20 -1.41 -2.56; Al -2.20 1.41 -2.56; Al -2.20 -1.41 -2.56; Al 2.20 1.41 -2.56; Al 0.00 0.00 -0.41; Al 0.00 -2.67 -3.96; Al 0.00 2.68 -3.96; Ta 0.00 -2.66 -1.24; Ta 0.00 2.66 -1.24"}}], "run_times": ["rev-vdW-DF2 single points on a crystal at several volumes in VASP, 2 runs (1 to 4 atoms): 398 to 444 s each on 16 vCPUs (AMD EPYC).", "RPBE single points on a crystal at several volumes in VASP, 2 runs (1 to 4 atoms): 25 to 73 s each on 16 vCPUs (AMD EPYC).", "BEEF-vdW single points on a crystal at several volumes in VASP, 2 runs (1 to 4 atoms): 386 to 571 s each on 16 vCPUs (AMD EPYC).", "r²SCAN+rVV10 single points on a crystal at several volumes in VASP, 2 runs (1 to 4 atoms): 97 to 232 s each on 16 vCPUs (AMD EPYC).", "a search with the learned potential PET-MAD, 3 runs (54 atoms): 40 to 46 s each on 16 vCPUs (AMD EPYC).", "rev-vdW-DF2 relaxation of a slab in VASP, with the learned potential PET-MAD choosing the steps, 5 runs (54 atoms): 358 to 922 s each on 16 vCPUs (AMD EPYC).", "rev-vdW-DF2 single point on a slab in VASP, with Bader's charges by critic2, 3 runs (54 atoms): 239 to 369 s each on 16 vCPUs (AMD EPYC).", "RPBE, BEEF-vdW and r²SCAN+rVV10 single points on a slab in VASP, 3 runs (54 atoms): 1,181 to 1,799 s each on 16 vCPUs (AMD EPYC).", "rev-vdW-DF2 test for spin in VASP, 3 runs (54 atoms): 876 to 5,368 s each on 16 vCPUs (AMD EPYC).", "rev-vdW-DF2 relaxation of a molecule, and its single points in four functionals, in VASP, 2 runs (2 to 4 atoms): 132 to 321 s each on 16 vCPUs (AMD EPYC)."]}